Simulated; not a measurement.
{"formula": "LaPdAlN", "space_group": "P4/nmm", "property": "relaxed structure and formation energy", "method": {"name": "r²SCAN", "program": "dft", "known_error": "On compounds other than oxides and halides in our tests, it missed measured formation enthalpies by 0.06 eV per atom and volumes by 1.6% on average. Its competing phases and elements may have used any of our builds. Put on one zero, their energies agreed within 0.13 meV per atom in nine of ten, but about one magnetic run in fifty ended in another state."}, "notes": ["A learned potential took the relaxation's first steps, and DFT finished it. No distortion of lower symmetry was looked for, except any that an order of spins or orbitals brings, so the crystal may be unstable against one.", "The hull is built from a list of measured and predicted phases of these elements, in the same method. Most of those were relaxed by a learned potential and then loosely by DFT, which in a few left the potential's cell as it was.", "In our tests the cohesive energies of 22 transition metals missed by 0.4 eV per atom on average, and a compound carries its elements' errors in proportion.", "The states at the Fermi level are averaged over about 0.1 eV.", "Our list of phases has no other structure of this formula, so none was compared."], "structure": {"origin_choice": 2, "cell": {"a": 3.955, "c": 8.942}, "sites": [["La", "2c", 0.25, 0.25, 0.3581], ["Pd", "2a", 0.75, 0.25, 0], ["Al", "2c", 0.25, 0.25, 0.8341], ["N", "2c", 0.25, 0.25, 0.6252]], "relaxed_in": "r²SCAN", "before_relaxation": {"source": "a calculated one from the Alexandria database", "space_group": "P4/nmm", "origin_choice": 2, "cell": {"a": 3.975, "c": 8.984}, "sites": [["La", "2c", 0.25, 0.25, 0.3591], ["Pd", "2a", 0.75, 0.25, 0], ["Al", "2c", 0.25, 0.25, 0.8323], ["N", "2c", 0.25, 0.25, 0.6231]]}}, "values": {"formation_energy_eV_per_atom": -1.201, "energy_above_hull_meV_per_atom": 49, "cohesive_energy_eV_per_atom": 5.3, "band_gap_eV": 0.0, "states_at_fermi_level_per_eV_per_atom": 0.33, "unenhanced_sommerfeld_coefficient_mJ_per_K2_per_mol_of_atoms": 0.77, "density_g_per_cm3": 6.8, "volume_Å3_per_atom": 17.48, "magnetic_order": "none", "dimensions_of_bonding": 3, "is_polar": false, "nearest_neighbours_Å": {"Al–N": 1.87, "La–N": 2.39, "Pd–Al": 2.47}, "neighbours": {"La": "5 N (1 at 2.39 and 4 at 2.80 Å), 4 Al at 3.28 Å, 4 Pd at 3.76 Å and 8 La (4 at 3.78 and 4 at 3.95 Å)", "Pd": "4 Al at 2.47 Å and 4 Pd at 2.80 Å", "Al": "1 N at 1.87 Å, 4 Pd at 2.47 Å and 4 La at 3.28 Å", "N": "1 Al at 1.87 Å and 5 La (1 at 2.39 and 4 at 2.80 Å) [NAlLa₅ octahedron, uneven bonds, angles 87 to 93°]"}, "shortest_distances_of_other_pairs_Å": {"Al–Al": 3.95}, "lowest_mixture_of_other_formulas": [{"formula": "LaPd2Al", "space_group": "Pnma", "share_of_atoms": 0.5, "formation_energy_eV_per_atom": -0.905, "structure_is_by_analogy": true}, {"formula": "La2AlN3", "space_group": "C2/c", "share_of_atoms": 0.375, "formation_energy_eV_per_atom": -1.583, "structure_is_by_analogy": true}, {"formula": "AlN", "space_group": "P6_3mc", "share_of_atoms": 0.125, "formation_energy_eV_per_atom": -1.631, "structure_is_from": "the Materials Project"}], "energy_above_that_mixture_meV_per_atom": 49}, "notes_on_the_results": {"notes": ["Through its 5 N, La shares edges with 8 La, and corners with 4 La (La–N–La 174°). That count leaves out Pd and Al.", "The formation energy is relative to double hcp La, fcc Pd (ferromagnetic in r²SCAN, unlike the real metal; the moments lower that metal by about 10 meV per Pd atom), fcc Al and N₂ molecules.", "No lower state came from starting with parallel spins."]}, "run_times": {"relaxation_and_ground_state": ["The learned potential PET-MAD, first guess at the structure, which DFT may not use (8 atoms): 10 s on 4 vCPUs (AMD EPYC).", "r²SCAN single point, 5 runs (8 atoms): from 11 s (64 k-points, spin-polarised) to 20 s (648 k-points) on 4 vCPUs (AMD EPYC), summing to 74 s.", "r²SCAN relaxation (8 atoms, 256 k-points, 6 steps): 17 s on 4 vCPUs (AMD EPYC).", "r²SCAN relaxation (8 atoms, 648 k-points, 5 steps): 13 s on 16 vCPUs (AMD EPYC).", "r²SCAN single point with band energies (8 atoms, 294 k-points, bands at 160 k-points): 13 s on 4 vCPUs (AMD EPYC).", "Together these used 11 vCPU-minutes."]}}